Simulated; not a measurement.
{"formula": "AcInPuO6", "space_group": "P-31c", "property": "relaxed structure and formation energy", "method": {"name": "r²SCAN+U (U = 1 eV on Pu)", "program": "dft", "known_error": "On 18 oxides and halides of Np and Pu in our tests, each left out of the fit of its elements' energies, it missed measured formation enthalpies by 0.04 eV per atom on average, but, partly against estimated enthalpies, it put some halides 0.05 to 0.27 too low."}, "notes": ["A learned potential took the relaxation's first steps, and DFT finished it. No distortion of lower symmetry was looked for, except any that an order of spins or orbitals brings, so the crystal may be unstable against one.", "The values with spin–orbit coupling rest on a further run, with no atom moved and the spins started along c. All the others leave it out.", "The hull is built from a list of measured and predicted phases of these elements, in the same method. Most of those were relaxed by a learned potential and then loosely by DFT, which in a few left the potential's cell as it was.", "The energies of the metals with a U, and of O₂, F₂ and Cl₂, each have a shift that is fitted to measured formation enthalpies.", "The density takes Pu's mass number as 244.", "Our list of phases has no other structure of this formula, so none was compared.", "The moments on plutonium are the spins alone, without the orbital moment, which opposes the spin and is usually as large or larger. The real moments on plutonium, and their order, may be quite different, or they may vanish.", "Actinium and plutonium have no stable isotopes, so this crystal is radioactive.", "The formation energy isn't corrected for spin–orbit coupling.", "In our tests on NpO₂ and PuO₂, the gap in r²SCAN+U was 0.9 to 1.4 eV too narrow (against the measured gaps in McCleskey et al., J. Appl. Phys. 113, 013515, 2013).", "With spin–orbit coupling a gap in r²SCAN+U is usually too narrow, so it needn't be nearer the real one than the gap without.", "r²SCAN+U can choose the wrong magnetic order, or give one to a crystal that really has none."], "caution": "Some of these results are doubtful; see the notes after them.", "values": {"formation_energy_eV_per_atom": -2.724, "energy_above_hull_meV_per_atom": 108, "band_gap_eV": 1.36, "gap_is_direct": false, "least_direct_gap_eV": 1.39, "density_g_per_cm3": 7.82, "volume_Å3_per_atom": 16.08, "magnetic_order": "ferromagnetic", "kind_of_order_is_decided_in_this_method": false, "net_moment_μB_per_formula_unit": 2.0, "band_gap_with_spin_orbit_eV": 1.03, "dimensions_of_bonding": 3, "is_polar": false, "nearest_neighbours_Å": {"Pu–O": 2.07, "In–O": 2.18, "Ac–O": 2.54}, "neighbours": {"In": "6 O at 2.18 Å [InO₆ octahedron, angles 80 to 94°]", "Ac": "6 O at 2.54 Å [AcO₆ octahedron, angles 87 to 93°]", "Pu": "6 O at 2.07 Å [PuO₆ octahedron, angles 85 to 93°]", "O": "1 Pu at 2.07 Å, 1 In at 2.18 Å and 1 Ac at 2.54 Å"}, "shortest_distances_of_other_pairs_Å": {"In–Pu": 3.21}, "lowest_mixture_of_other_formulas": [{"formula": "AcPuO4", "space_group": "C2/c", "share_of_atoms": 0.667, "formation_energy_eV_per_atom": -3.441, "structure_is_from": "our own calculations"}, {"formula": "In2O3", "space_group": "Ia-3", "share_of_atoms": 0.278, "formation_energy_eV_per_atom": -1.94, "structure_is_from": "the Materials Project"}, {"formula": "O2", "share_of_atoms": 0.056}], "energy_above_that_mixture_meV_per_atom": 108}, "structure": {"cell": {"a": 5.557, "c": 10.826}, "sites": [["In", "2c", "1/3", "2/3", 0.25], ["Ac", "2b", 0, 0, 0], ["Pu", "2d", "2/3", "1/3", 0.25], ["O", "12i", 0.0147, 0.3695, 0.6424]], "relaxed_in": "r²SCAN+U (U = 1 eV on Pu)", "before_relaxation": {"source": "a calculated one from the Alexandria database", "space_group": "P-31c", "cell": {"a": 5.612, "c": 10.813}, "sites": [["In", "2c", "1/3", "2/3", 0.25], ["Ac", "2b", 0, 0, 0], ["Pu", "2d", "2/3", "1/3", 0.25], ["O", "12i", 0.0168, 0.3685, 0.642]]}}, "notes_on_the_results": {"notes": ["Through its 6 O, In shares edges with 3 Pu, and corners with 6 Ac. Through its 6 O, Ac shares corners with 6 In and 6 Pu. Through its 6 O, Pu shares edges with 3 In, and corners with 6 Ac.", "The formation energy is relative to tetragonal In, fcc Ac, Pu's fitted energy and O₂'s fitted energy.", "The magnetic order is undecided, since the lowest states are too close to rank with confidence.", "Occupations of the f shells' natural orbitals, out of 1 for each spin, with U = 1 eV on Pu: Pu, majority 0.99 × 2, 0.48 × 2, 0.36, 0.19 × 2 and minority 0.28, 0.25 × 2, 0.13 × 2, 0.08, 0.01. These 5f orbitals are found without spin–orbit coupling, which would mix them, so the real states are combinations of them.", "The electrons with a U may settle in several states, and this is the lowest that a search found in this cell.", "The band gap is indirect, from M to a point near k = (0.62, −0.29, 0.08). Both edges of the gap belong to the majority spin. The least direct gap within one spin lies at a point near k = (0.62, −0.25, 0.08). Here k is in the reciprocal axes of the conventional cell."]}, "run_times": {"relaxation_and_ground_state": ["The learned potential PET-OMat, first guess at the structure, which DFT may not use (18 atoms): 6 s on 4 vCPUs (Intel Xeon).", "r²SCAN+U single point, 6 runs (18 atoms): from 17 s (32 k-points, light settings) to 43 s (48 k-points, spin-polarised) on 4 vCPUs (Intel Xeon), summing to 3.4 min.", "r²SCAN+U single point, 7 runs (spin-polarised): from 18 s to 89 s (both of those: 36 atoms, 16 k-points, light settings) on 16 vCPUs (Intel Xeon), summing to 6.0 min.", "r²SCAN+U search for the lowest filling of the orbitals, 2 runs (18 atoms, 12 k-points, spin-polarised, light settings): 23 s to 4.0 min each on 4 vCPUs (Intel Xeon).", "r²SCAN+U relaxation (18 atoms, 48 k-points, spin-polarised, 6 steps): 63 s on 16 vCPUs (Intel Xeon).", "r²SCAN+U single point with band energies, 2 runs (18 atoms, 196 k-points, spin-polarised): 30 s (bands at 38 k-points) and 40 s (bands at 21 k-points) on 16 vCPUs (Intel Xeon).", "r²SCAN+U single point with band energies (18 atoms, 32 k-points, bands at 15 k-points, spin-polarised): 69 s on 4 vCPUs (Intel Xeon).", "r²SCAN+U+SOC single point with band energies, 2 runs (18 atoms, 32 k-points): 1.9 min (bands at 15 k-points) and 5.2 min (with a search for the band edges over many further k-points) on 16 vCPUs (Intel Xeon).", "Together these used 4.7 vCPU-hours."]}}